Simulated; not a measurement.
{"formula": "Sr5Ge2As", "space_group": "I4/mcm", "property": "orbital make-up of the electronic states", "method": {"name": "r²SCAN, with Löwdin's projections of the states", "program": "our DFT code", "known_error": "In our tests on 61 crystals, our DFT code and VASP agreed within 0.05 eV on a centre and 1 point on a share nine times in ten, but another choice of orbitals often changes a share by 10 to 60% of itself, and typically moves a centre by 0.1 eV, or by 0.3 for an early metal's d and 0.7 for a metal's p."}, "notes": ["Our DFT code projects the states on free atoms' orbitals, made orthogonal by Löwdin's method, and our own script averages over energy, so counts and shares are approximate.", "A shell's centre is the mean energy of the middle 80% of its filled states, over all its element's atoms, and its marks are the means around their 10% and 90% points. Its count includes its share of the bonds, so a formally empty shell has one too.", "Energies are from the valence-band top, and states are counted down to −17 eV. A shell may have gaps between its marks, so its centre is a mean and needn't be a level. Weight in a distant band can pull a mark far out, and the centre too.", "The shares of the highest filled and the lowest empty state are means over any states that are degenerate with them. Those within 0.3 eV can differ, since a flatter band nearby can outweigh that state.", "The rest of the states lies in shells that aren't named, such as most elements' outer s, or in no orbital, as between the atoms. Most metals' empty p shells aren't projected on, so their neighbours' counts and shares take in part of that weight.", "The empty d shell of Sr is projected on for the shares, and not for the counts.", "The d shell of Sr is wide enough to take in part of the neighbours' states, so its weight in the filled states can be too high.", "The remaining notes are on the crystal's structure and ground state.", "r²SCAN can choose the wrong magnetic order, or give one to a crystal that really has none."], "structure": {"cell": {"a": 8.181, "c": 15.274}, "sites": [["Sr", "4c", 0, 0, 0], ["Sr", "16l", 0.1726, 0.6726, 0.1436], ["Ge", "8h", 0.3849, 0.8849, 0], ["As", "4a", 0, 0, 0.25]], "relaxed_in": "r²SCAN", "starting_structure": "a calculated one from the Alexandria database"}, "values": {"filled_shells": {"Ge 4s": {"electrons_per_atom": 1.7, "centre_eV": -7.73, "lower_mark_eV": -8.9, "upper_mark_eV": -5.8}, "Ge 4p": {"electrons_per_atom": 4.0, "centre_eV": -1.46, "lower_mark_eV": -3.2, "upper_mark_eV": -0.5}, "As 4s": {"electrons_per_atom": 1.8, "centre_eV": -10.14, "lower_mark_eV": -10.2, "upper_mark_eV": -9.8}, "As 4p": {"electrons_per_atom": 4.9, "centre_eV": -2.13, "lower_mark_eV": -2.9, "upper_mark_eV": -1.3}}, "shares_within_0.3_eV_of_the_valence_band_top_percent": {"Sr 4d": 50, "Ge 4p": 29, "As 4p": 6, "Ge 4s": 1, "the rest": 13}, "shares_within_0.3_eV_of_the_conduction_band_bottom_percent": {"Sr 4d": 67, "Ge 4p": 5, "As 4p": 2, "Ge 4s": 2, "As 4s": 1, "the rest": 23}, "shares_of_the_highest_filled_state_percent": {"Sr 4d": 62, "As 4p": 12, "Ge 4p": 7, "Ge 4s": 2, "the rest": 17}, "shares_of_the_lowest_empty_state_percent": {"Sr 4d": 45, "Ge 4p": 6, "Ge 4s": 4, "As 4p": 3, "As 4s": 2, "the rest": 39}}, "ground_state": {"method": "r²SCAN", "program": "our DFT code", "energy_above_hull_meV_per_atom": 23, "magnetic_order": "antiferromagnetic"}, "notes_on_the_results": {"notes": ["The remaining notes are on the crystal's structure and ground state.", "Each spin is spread over several atoms or lies between them. The spin density's absolute value adds up to 0.91 μB per formula unit, and the moments within atomic spheres, without their signs, to 0.21. The state that counts as parallel spins has a net moment of 0.98 μB per formula unit."]}, "run_times": {"this_property": ["Our DFT code, r²SCAN single point with density of states, 2 runs (32 atoms, 48 k-points, 196-point k-mesh for the density of states, spin-polarised): 2.4 to 3.0 min each on 16 vCPUs (Intel Xeon).", "Of these, the runs added for the analysis of the shells (methods run: r²SCAN) used 38 vCPU-minutes.", "A calculation may also rest on runs that weren't added for it."]}}